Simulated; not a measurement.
{"formula": "AuSb2As", "space_group": "Cm", "property": "Mössbauer parameters", "of": {"nucleus": "197Au"}, "method": {"name": "r²SCAN", "program": "dft", "known_error": "Those of linear gold(I) were 11 to 38% too small, and those of square-planar gold(III) up to 1.9 mm/s off, most of all where the measured one is near zero."}, "notes": ["Spin–orbit coupling is left out, which can move the gradients at and beside Au and Sb. In our tests it moved some heavy elements' by next to nothing, and Bi's in Bi₂Se₃ by over half.", "Where the asymmetry is near 1, the signs and Vzz's axis say little.", "The line was fitted to shifts from −1.47 to +2.45 mm/s, so one outside that range may be further off."], "values": {"sites": {"Au": {"isomer_shift_mm_per_s": null, "quadrupole_splitting_mm_per_s": 1.2, "Vzz_1e21_V_per_m2": 9.98, "asymmetry": 0.93, "Vzz_axis": "along b"}}}, "structure": {"cell": {"a": 12.119, "b": 3.927, "c": 4.297, "beta": 109.66}, "sites": [["Au", "2a", 0, 0, 0], ["Sb", "2a", 0.2419, 0, 0.1929], ["Sb", "2a", 0.5073, 0, 0.5084], ["As", "2a", 0.769, 0, 0.8017]], "relaxed_in": "r²SCAN", "starting_structure": "a calculated one from the Alexandria database"}, "ground_state": {"method": "r²SCAN", "program": "dft", "energy_above_hull_meV_per_atom": 49, "magnetic_order": "none"}, "notes_on_the_results": {"notes": ["The parameters are for atoms at rest. Velocities are for the γ ray of 77.3 keV. The splitting has the sign of eQVzz, for the ground level's tabulated quadrupole moment Q of +547 mb (Stone, IAEA, INDC(NDS)-0833, 2021).", "At Au the isomer shift comes out as +2.68 mm/s.", "By Löwdin's projections in the DFT code, Au's d orbitals hold 9.60 electrons, and dxy + dx²−y² − (dxz + dyz)/2 − dz² is −0.04, with z along the axis of Vzz. These counts move charge from anions to cations, so they compare only between sites with like neighbours, and to about 0.03 electron. A positive imbalance makes Vzz more positive, but uneven p orbitals, which aren't counted, often outweigh it.", "The isomer shift is against a source in Pt, from the density at the nucleus by a straight line that is fitted to the measured shifts of 12 sites. It misses those by nearly a fifth of their range, so the shift isn't given as a value.", "The remaining notes are on the crystal's structure and ground state.", "Another structure of this formula, one from Alexandria in space group Pmm2, lies 8 meV per atom below the crystal."]}, "run_times": {"this_property": ["r²SCAN single point with electric field gradients (4 atoms, 10,584 k-points): 2.1 min on 16 vCPUs (Intel Xeon).", "r²SCAN single point with electric field gradients on a coarser k-mesh as a check (4 atoms, 4,500 k-points): 4.2 min on 4 vCPUs (Intel Xeon).", "r²SCAN single point (4 atoms, 2,304 k-points): 22 s on 16 vCPUs (AMD EPYC).", "Together these used 56 vCPU-minutes."]}}